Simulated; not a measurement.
{"material": "amorphous B₀.₆Al₀.₄O₁.₅ on monolayer WSe₂", "family": "amorphous insulators on monolayer channels", "design": {"channel": "WSe2", "host": "B", "guest": "Al", "share": 0.4, "nitrogen": 0}, "what": "one periodic stack of amorphous B₀.₆Al₀.₄O₁.₅ and monolayer WSe₂, with two interfaces", "formula": "Al24W12B36H8O94Se24", "method": "A stack is periodic, with one perfect trigonal prismatic sheet of 12 formula units between the two faces of a film of the insulator. The film was melted and quenched alone by the learned potential PET-MAD, with every mass set to 25 u, and four hydrogens on each face, which extra anions balance (two H₂O in an oxide). Restraints kept it within 21 Å, the anions apart, and each hydrogen on an anion near its face. That potential, with D3's dispersion, laid the sheet on the film and set the stack's height. Then r²SCAN+rVV10 relaxed its atoms for up to about eight steps at Γ, and r²SCAN at one other k-point lined up the sheet and the film's middle by the potentials at their atoms. The insulator's edges are medians over 6 cells of the glass alone, which PET-MAD quenched and r²SCAN relaxed. They are from PBE0 with 1/ε∞ of exact exchange, in one snapshot of PET-MAD's zero-point and 300 K vibrations. The sheet is cut from the 2H crystal, as r²SCAN+rVV10 relaxes that. Its edges are the free sheet's in HSE06, each moved as spin–orbit coupling moves r²SCAN's. The code is our DFT code, but for the crystal, the spin–orbit shifts and the glass's ε∞, which are VASP's.", "check_against_measurements": {"summary": "This method failed its check, against 20 barriers for holes by photoemission on MoS₂ and WS₂ of one or more layers. A change of insulator was 1.31 eV off (root mean square), where 0.5 was allowed and predicting no change gives 1.28. The values were 1.0 eV off, and the worst, one each of TiO₂ and ZnO, 2.5 eV. Three changes of channel on silica were 0.95 eV off, against 0.57. Six conduction edges by internal photoemission were from 0.4 eV too low to 1.4 eV too high. These figures are from before hydrogen was tethered to the anions in the melt. The channel's gap, which the barrier for electrons subtracts, is unchecked, as are the density, the permittivity and the bonds.", "properties": {}}, "caveats": ["The barriers rest on the dipoles of the film's faces, which the potential and the assumed amount of hydrogen set, and the standard errors leave that out. The potential feels no long-range field, and nothing keeps a film unpolarised. So a stack's barriers are for the film's middle, between faces whose own can differ by 2 eV. An insulator that is grown on a sheet may meet it quite differently, and its screening of the sheet's gap isn't included.", "A stack has a gap if r²SCAN gives it over 0.3 eV at its one k-point. The others are averaged in, and the mean is unsound if they are the majority.", "By our own rule, a cell is partly crystallised if its cations' strongest Bragg peak is over half a perfect crystal's. Glassy ones have 0.15 to 0.4 of it, and some lie between.", "The hybrid's gaps of these glasses can miss those of real films by about 2 eV either way. Silica's is 9.9 eV against a measured 8.9 (Afanas'ev and Stesmans, 2000).", "The quick quench leaves defects in some films, such as molecules of water, or silicon with under four anions."], "this_stack": {"electron_barrier_ev": 2.099, "hole_barrier_ev": 4.958, "r2scan_gap_at_one_k_point_ev": 2.312}, "mean_of_all_stacks": {"electron_barrier_ev": 2.21, "hole_barrier_ev": 4.847, "percent_with_a_gap": 100.0}, "partly_crystallised": false, "strongest_bragg_peak_of_the_cations": 0.194, "closest_pair_across_without_hydrogen": {"atoms": "Se–O", "angstrom": 3.2}, "hydrogens_on_no_anion": 0, "oxygens_with_two_or_more_hydrogens": 1, "quench_ps": 15.0, "structure_from_learned_potential": {"lattice_angstrom": [[11.424, 0.0, 0.0], [-5.712, 9.894, 0.0], [0.0, 0.0, 28.507]], "sites_fractional": [["W", 0.1535, 0.6584, 0.0549], ["Se", 0.8203, 0.3257, 0.9969], ["Se", 0.8196, 0.3249, 0.1128], ["W", 0.3197, 0.9919, 0.0548], ["Se", 0.9865, 0.6586, 0.9969], ["Se", 0.9868, 0.6585, 0.1135], ["W", 0.1538, 0.1585, 0.0556], ["Se", 0.82, 0.8255, 0.9973], ["Se", 0.8201, 0.8252, 0.1138], ["W", 0.3205, 0.4926, 0.055], ["Se", 0.9873, 0.1581, 0.9976], ["Se", 0.9867, 0.159, 0.1139], ["W", 0.4867, 0.8253, 0.0549], ["Se", 0.1533, 0.4915, 0.9966], ["Se", 0.1538, 0.4922, 0.1134], ["W", 0.4869, 0.3254, 0.055], ["Se", 0.153, 0.992, 0.9968], ["Se", 0.1535, 0.9916, 0.1138], ["W", 0.6535, 0.6587, 0.0552], ["Se", 0.32, 0.3252, 0.9969], ["Se", 0.3209, 0.3262, 0.1136], ["W", 0.8201, 0.9919, 0.0556], ["Se", 0.4872, 0.6585, 0.9965], ["Se", 0.4871, 0.6593, 0.1135], ["W", 0.6527, 0.1583, 0.0548], ["Se", 0.3199, 0.825, 0.9965], ["Se", 0.32, 0.8254, 0.1133], ["W", 0.8197, 0.4921, 0.0551], ["Se", 0.4866, 0.1588, 0.9964], ["Se", 0.4857, 0.1581, 0.1129], ["W", 0.9868, 0.8254, 0.0553], ["Se", 0.6536, 0.4922, 0.9967], ["Se", 0.6535, 0.4921, 0.1135], ["W", 0.9873, 0.3255, 0.0552], ["Se", 0.6544, 0.9921, 0.9967], ["Se", 0.6527, 0.992, 0.1134], ["O", 0.9727, 0.5852, 0.6779], ["Al", 0.464, 0.794, 0.5379], ["Al", 0.9473, 0.3249, 0.5512], ["O", 0.4591, 0.9165, 0.5745], ["O", 0.4378, 0.2525, 0.4731], ["Al", 0.4757, 0.5428, 0.5095], ["O", 0.5142, 0.3198, 0.396], ["O", 0.0938, 0.2551, 0.6777], ["B", 0.4844, 0.3467, 0.4396], ["O", 0.5977, 0.4783, 0.7567], ["O", 0.6045, 0.6457, 0.6746], ["O", 0.443, 0.8329, 0.4761], ["O", 0.8079, 0.3886, 0.2273], ["O", 0.1236, 0.1524, 0.5307], ["O", 0.3715, 0.4316, 0.6485], ["O", 0.7611, 0.0853, 0.7639], ["B", 0.9099, 0.3353, 0.8727], ["Al", 0.94, 0.8985, 0.5999], ["Al", 0.1231, 0.1283, 0.6553], ["O", 0.565, 0.3944, 0.605], ["O", 0.6695, 0.2366, 0.748], ["O", 0.9963, 0.3535, 0.2199], ["O", 0.8249, 0.8967, 0.2305], ["O", 0.2359, 0.2018, 0.6063], ["O", 0.9729, 0.4741, 0.8719], ["O", 0.6672, 0.6408, 0.5101], ["Al", 0.5875, 0.0553, 0.3779], ["O", 0.0909, 0.9821, 0.4746], ["B", 0.5111, 0.8257, 0.7507], ["O", 0.9458, 0.2836, 0.4305], ["Al", 0.8107, 0.0377, 0.5411], ["Al", 0.5622, 0.3053, 0.7431], ["O", 0.5598, 0.9842, 0.24], ["O", 0.1731, 0.4484, 0.7907], ["B", 0.2038, 0.9196, 0.5869], ["O", 0.2009, 0.8306, 0.5551], ["O", 0.9019, 0.1827, 0.5057], ["O", 0.4776, 0.6546, 0.4162], ["O", 0.8212, 0.1513, 0.5862], ["B", 0.0887, 0.0939, 0.4866], ["B", 0.8185, 0.2699, 0.4255], ["O", 0.5938, 0.8968, 0.3818], ["B", 0.5296, 0.4025, 0.3588], ["Al", 0.6945, 0.1864, 0.6216], ["Al", 0.1591, 0.8923, 0.6827], ["O", 0.1067, 0.431, 0.5275], ["O", 0.2754, 0.9629, 0.6277], ["O", 0.3934, 0.6987, 0.7528], ["Al", 0.239, 0.409, 0.6853], ["O", 0.8475, 0.3909, 0.5339], ["B", 0.6686, 0.334, 0.2272], ["O", 0.8954, 0.6988, 0.4947], ["O", 0.5081, 0.5093, 0.3648], ["O", 0.4108, 0.3775, 0.5369], ["O", 0.6199, 0.4179, 0.2365], ["B", 0.8218, 0.729, 0.8919], ["O", 0.9408, 0.6537, 0.2725], ["B", 0.921, 0.6645, 0.657], ["B", 0.8533, 0.6733, 0.2992], ["O", 0.2039, 0.9889, 0.7844], ["O", 0.9609, 0.0465, 0.6289], ["B", 0.2276, 0.5344, 0.519], ["B", 0.8514, 0.8288, 0.7892], ["O", 0.4901, 0.0492, 0.5038], ["O", 0.2575, 0.7871, 0.6781], ["O", 0.871, 0.8194, 0.4121], ["O", 0.3286, 0.9993, 0.7165], ["O", 0.7455, 0.7106, 0.7739], ["O", 0.4624, 0.989, 0.4217], ["O", 0.6997, 0.6544, 0.887], ["Al", 0.3976, 0.3517, 0.6004], ["O", 0.7151, 0.469, 0.4958], ["Al", 0.9738, 0.6041, 0.7414], ["B", 0.7842, 0.397, 0.4957], ["O", 0.7266, 0.3466, 0.6412], ["O", 0.7595, 0.7588, 0.6102], ["Al", 0.6902, 0.7725, 0.551], ["B", 0.5127, 0.0405, 0.5522], ["Al", 0.2551, 0.6747, 0.7173], ["O", 0.0535, 0.1616, 0.4538], ["O", 0.5459, 0.3512, 0.6847], ["O", 0.9527, 0.811, 0.8955], ["O", 0.5862, 0.1987, 0.22], ["B", 0.6382, 0.1139, 0.2263], ["O", 0.0601, 0.7917, 0.7361], ["B", 0.8372, 0.7996, 0.3671], ["O", 0.7392, 0.1905, 0.3906], ["Al", 0.3504, 0.5331, 0.7853], ["O", 0.3247, 0.1419, 0.5422], ["B", 0.6203, 0.365, 0.6415], ["Al", 0.4462, 0.7862, 0.4166], ["B", 0.4648, 0.9645, 0.4687], ["B", 0.198, 0.1192, 0.5622], ["O", 0.9034, 0.7582, 0.3363], ["O", 0.6511, 0.9011, 0.5301], ["O", 0.8449, 0.9452, 0.7919], ["Al", 0.3993, 0.9526, 0.6673], ["O", 0.7375, 0.8188, 0.3475], ["O", 0.1861, 0.529, 0.6814], ["B", 0.7257, 0.5817, 0.7677], ["O", 0.3581, 0.4542, 0.7327], ["B", 0.6317, 0.4686, 0.2813], ["B", 0.3934, 0.2566, 0.517], ["O", 0.0967, 0.7714, 0.4254], ["O", 0.4083, 0.1908, 0.767], ["O", 0.8263, 0.5531, 0.7707], ["B", 0.7655, 0.6038, 0.4997], ["O", 0.3243, 0.5349, 0.4925], ["B", 0.1865, 0.7063, 0.5643], ["B", 0.1863, 0.7494, 0.4103], ["B", 0.5651, 0.9652, 0.2881], ["O", 0.6113, 0.8521, 0.7817], ["Al", 0.5009, 0.4829, 0.6971], ["O", 0.8655, 0.9171, 0.5475], ["O", 0.1173, 0.973, 0.5779], ["B", 0.8614, 0.3038, 0.2225], ["Al", 0.058, 0.5159, 0.6407], ["O", 0.975, 0.844, 0.8031], ["B", 0.7392, 0.9623, 0.7797], ["O", 0.9521, 0.4022, 0.7615], ["Al", 0.6574, 0.0947, 0.7115], ["O", 0.5423, 0.0404, 0.319], ["B", 0.9728, 0.2136, 0.4628], ["O", 0.9983, 0.3592, 0.6149], ["O", 0.0029, 0.7925, 0.6408], ["Al", 0.8074, 0.2562, 0.7824], ["O", 0.2691, 0.6691, 0.5394], ["O", 0.4875, 0.4702, 0.4473], ["O", 0.8103, 0.2594, 0.8421], ["O", 0.7717, 0.3337, 0.4534], ["O", 0.5215, 0.9165, 0.7182], ["O", 0.2776, 0.7264, 0.3958], ["Al", 0.9346, 0.1902, 0.6402], ["O", 0.9536, 0.2771, 0.9055], ["B", 0.3164, 0.0641, 0.755], ["B", 0.0842, 0.4798, 0.7745], ["O", 0.0981, 0.6261, 0.5958], ["O", 0.7873, 0.6136, 0.6628], ["O", 0.5935, 0.1579, 0.5722], ["O", 0.7953, 0.1606, 0.6732], ["O", 0.7146, 0.6002, 0.2915], ["B", 0.4901, 0.5493, 0.4081], ["O", 0.5054, 0.6669, 0.5558], ["Al", 0.9857, 0.8228, 0.453], ["O", 0.128, 0.6177, 0.7619], ["O", 0.432, 0.5588, 0.8359], ["B", 0.7123, 0.6742, 0.6488], ["O", 0.6093, 0.876, 0.2999], ["O", 0.1265, 0.0218, 0.6941], ["O", 0.557, 0.0898, 0.662], ["O", 0.5613, 0.3757, 0.3158], ["B", 0.0842, 0.8801, 0.7735], ["B", 0.6489, 0.8613, 0.3442], ["O", 0.7767, 0.1663, 0.2221], ["H", 0.047, 0.4505, 0.2222], ["H", 0.7473, 0.8584, 0.2511], ["H", 0.8552, 0.9918, 0.2313], ["H", 0.8958, 0.584, 0.2493], ["H", 0.9055, 0.1803, 0.9028], ["H", 0.0446, 0.514, 0.8947], ["H", 0.5237, 0.5925, 0.8457], ["H", 0.9936, 0.8446, 0.8644]]}, "structure_after_r2scan": {"lattice_angstrom": [[11.424, 0.0, 0.0], [-5.712, 9.894, 0.0], [0.0, 0.0, 28.507]], "sites_fractional": [["W", 0.1425, 0.6103, 0.061], ["Se", 0.8079, 0.2759, 0.0031], ["Se", 0.8093, 0.2769, 0.119], ["W", 0.309, 0.9435, 0.061], ["Se", 0.9758, 0.6097, 0.0022], ["Se", 0.976, 0.6107, 0.1196], ["W", 0.1423, 0.1099, 0.0609], ["Se", 0.8085, 0.7763, 0.0022], ["Se", 0.8096, 0.7768, 0.1196], ["W", 0.31, 0.4438, 0.0612], ["Se", 0.9756, 0.1101, 0.0022], ["Se", 0.9755, 0.1092, 0.1195], ["W", 0.476, 0.7766, 0.0611], ["Se", 0.1438, 0.4439, 0.0026], ["Se", 0.1431, 0.4442, 0.1195], ["W", 0.4761, 0.2766, 0.0612], ["Se", 0.1426, 0.9435, 0.0022], ["Se", 0.1419, 0.9432, 0.1195], ["W", 0.6426, 0.6101, 0.0611], ["Se", 0.3097, 0.2771, 0.0026], ["Se", 0.3089, 0.2763, 0.1197], ["W", 0.8088, 0.943, 0.0609], ["Se", 0.476, 0.6101, 0.0025], ["Se", 0.4765, 0.6104, 0.1199], ["W", 0.6413, 0.1089, 0.0613], ["Se", 0.3094, 0.7769, 0.0025], ["Se", 0.3091, 0.7769, 0.1196], ["W", 0.8092, 0.4441, 0.061], ["Se", 0.4758, 0.1101, 0.0025], ["Se", 0.4752, 0.1096, 0.1199], ["W", 0.9757, 0.7767, 0.0607], ["Se", 0.6423, 0.4433, 0.0024], ["Se", 0.6427, 0.4436, 0.1198], ["W", 0.9765, 0.2768, 0.061], ["Se", 0.642, 0.9432, 0.0025], ["Se", 0.6425, 0.9428, 0.1199], ["O", 0.9744, 0.594, 0.6736], ["Al", 0.4541, 0.8004, 0.5395], ["Al", 0.9463, 0.336, 0.5502], ["O", 0.4448, 0.9166, 0.5844], ["O", 0.4465, 0.2653, 0.4722], ["Al", 0.4722, 0.5516, 0.5067], ["O", 0.5338, 0.3327, 0.396], ["O", 0.0966, 0.2645, 0.676], ["B", 0.4953, 0.3586, 0.4381], ["O", 0.6033, 0.487, 0.753], ["O", 0.6039, 0.652, 0.672], ["O", 0.4362, 0.8372, 0.476], ["O", 0.8956, 0.3967, 0.2323], ["O", 0.1164, 0.1668, 0.5277], ["O", 0.3739, 0.4386, 0.6455], ["O", 0.7668, 0.0947, 0.7629], ["B", 0.9297, 0.3837, 0.8642], ["Al", 0.9341, 0.9072, 0.597], ["Al", 0.1217, 0.1348, 0.6539], ["O", 0.556, 0.3855, 0.6004], ["O", 0.6768, 0.2455, 0.7442], ["O", 0.0191, 0.2812, 0.2213], ["O", 0.7707, 0.8613, 0.2334], ["O", 0.2289, 0.2075, 0.6031], ["O", 0.9947, 0.5188, 0.851], ["O", 0.6621, 0.6547, 0.5084], ["Al", 0.5393, 0.0566, 0.384], ["O", 0.0871, 0.9998, 0.471], ["B", 0.5222, 0.8315, 0.7515], ["O", 0.9209, 0.2826, 0.4274], ["Al", 0.8024, 0.0488, 0.5404], ["Al", 0.5694, 0.3135, 0.7395], ["O", 0.5486, 0.0319, 0.2463], ["O", 0.1773, 0.4589, 0.7868], ["B", 0.1898, 0.9254, 0.5811], ["O", 0.1895, 0.8343, 0.5505], ["O", 0.8895, 0.1903, 0.5035], ["O", 0.4592, 0.6458, 0.407], ["O", 0.8253, 0.165, 0.5856], ["B", 0.0816, 0.1096, 0.4834], ["B", 0.7906, 0.2656, 0.4268], ["O", 0.5504, 0.8996, 0.3851], ["B", 0.5595, 0.418, 0.3582], ["Al", 0.6985, 0.1933, 0.6219], ["Al", 0.1647, 0.9019, 0.6789], ["O", 0.1045, 0.4382, 0.5236], ["O", 0.266, 0.974, 0.6207], ["O", 0.4022, 0.705, 0.7515], ["Al", 0.243, 0.4187, 0.6828], ["O", 0.8473, 0.4041, 0.5338], ["B", 0.772, 0.3871, 0.2385], ["O", 0.8929, 0.7163, 0.4947], ["O", 0.518, 0.5116, 0.3612], ["O", 0.4059, 0.3873, 0.534], ["O", 0.7714, 0.5003, 0.2537], ["B", 0.8132, 0.6634, 0.8776], ["O", 0.9884, 0.7635, 0.2765], ["B", 0.9221, 0.6729, 0.653], ["B", 0.8938, 0.7578, 0.3064], ["O", 0.2142, 0.9896, 0.779], ["O", 0.9592, 0.0546, 0.6276], ["B", 0.2245, 0.5435, 0.5158], ["B", 0.8614, 0.8385, 0.7844], ["O", 0.458, 0.0323, 0.5113], ["O", 0.2663, 0.7939, 0.6688], ["O", 0.8491, 0.8354, 0.4162], ["O", 0.3312, 0.0023, 0.7081], ["O", 0.7545, 0.7211, 0.7685], ["O", 0.4204, 0.0006, 0.429], ["O", 0.697, 0.586, 0.8653], ["Al", 0.3927, 0.3556, 0.5976], ["O", 0.7148, 0.4853, 0.4969], ["Al", 0.9792, 0.6081, 0.7376], ["B", 0.7792, 0.4083, 0.4967], ["O", 0.7267, 0.3536, 0.638], ["O", 0.7557, 0.767, 0.6076], ["Al", 0.6816, 0.7828, 0.5508], ["B", 0.5022, 0.0391, 0.5568], ["Al", 0.2726, 0.6941, 0.7125], ["O", 0.0428, 0.1748, 0.4509], ["O", 0.5481, 0.3588, 0.6813], ["O", 0.9376, 0.75, 0.8902], ["O", 0.6548, 0.2675, 0.2321], ["B", 0.6603, 0.1496, 0.2344], ["O", 0.0639, 0.7969, 0.7309], ["B", 0.8314, 0.8498, 0.3706], ["O", 0.7014, 0.1777, 0.3961], ["Al", 0.3542, 0.5378, 0.7829], ["O", 0.3155, 0.1512, 0.5378], ["B", 0.6169, 0.3668, 0.6379], ["Al", 0.4202, 0.7672, 0.4189], ["B", 0.4376, 0.9624, 0.4718], ["B", 0.1897, 0.1292, 0.5583], ["O", 0.9246, 0.8596, 0.3375], ["O", 0.6376, 0.9132, 0.535], ["O", 0.8551, 0.9551, 0.7871], ["Al", 0.3995, 0.9543, 0.6481], ["O", 0.7205, 0.8553, 0.3544], ["O", 0.1957, 0.5425, 0.6777], ["B", 0.7323, 0.5907, 0.7641], ["O", 0.3601, 0.4589, 0.73], ["B", 0.7179, 0.5176, 0.2943], ["B", 0.3911, 0.267, 0.514], ["O", 0.077, 0.7832, 0.421], ["O", 0.4148, 0.1924, 0.7604], ["O", 0.8317, 0.5603, 0.7667], ["B", 0.7633, 0.62, 0.4994], ["O", 0.3239, 0.55, 0.4883], ["B", 0.1749, 0.7106, 0.5607], ["B", 0.1672, 0.7565, 0.4111], ["B", 0.5411, 0.997, 0.2931], ["O", 0.6194, 0.8622, 0.7845], ["Al", 0.5038, 0.4894, 0.6954], ["O", 0.8557, 0.9276, 0.5451], ["O", 0.106, 0.9799, 0.5714], ["B", 0.9005, 0.2787, 0.2268], ["Al", 0.0649, 0.5292, 0.6384], ["O", 0.9837, 0.8524, 0.7988], ["B", 0.7472, 0.9722, 0.7788], ["O", 0.9624, 0.4202, 0.7536], ["Al", 0.6561, 0.0954, 0.7103], ["O", 0.4937, 0.0472, 0.3258], ["B", 0.9559, 0.2196, 0.4598], ["O", 0.005, 0.3712, 0.6131], ["O", 0.0021, 0.8012, 0.6366], ["Al", 0.8197, 0.2709, 0.7769], ["O", 0.2634, 0.676, 0.5378], ["O", 0.4903, 0.4793, 0.4442], ["O", 0.8342, 0.2881, 0.8362], ["O", 0.7552, 0.3379, 0.4555], ["O", 0.5353, 0.9183, 0.7176], ["O", 0.2529, 0.7207, 0.4014], ["Al", 0.9387, 0.2025, 0.6394], ["O", 0.9692, 0.3545, 0.9057], ["B", 0.3233, 0.0654, 0.7479], ["B", 0.0943, 0.496, 0.7695], ["O", 0.0852, 0.6285, 0.5911], ["O", 0.7875, 0.6209, 0.6587], ["O", 0.5959, 0.1569, 0.5718], ["O", 0.7983, 0.1703, 0.6724], ["O", 0.7672, 0.6426, 0.3126], ["B", 0.4884, 0.5495, 0.4027], ["O", 0.4969, 0.6732, 0.5544], ["Al", 0.9746, 0.8399, 0.4518], ["O", 0.1412, 0.6336, 0.7562], ["O", 0.4391, 0.5579, 0.8322], ["B", 0.7117, 0.6812, 0.6463], ["O", 0.5994, 0.9175, 0.3039], ["O", 0.127, 0.0277, 0.6917], ["O", 0.5581, 0.0901, 0.6599], ["O", 0.623, 0.408, 0.3196], ["B", 0.0912, 0.8845, 0.7689], ["B", 0.6258, 0.8884, 0.348], ["O", 0.7834, 0.1554, 0.2296], ["H", 0.0944, 0.3721, 0.2195], ["H", 0.7066, 0.8731, 0.2521], ["H", 0.8373, 0.9529, 0.2256], ["H", 0.9514, 0.6858, 0.2561], ["H", 0.9219, 0.2594, 0.9128], ["H", 0.0619, 0.5738, 0.8739], ["H", 0.5249, 0.5677, 0.8409], ["H", 0.9893, 0.8124, 0.8651]]}, "definitions": "The barrier for holes is the channel's valence edge less the insulator's, and that for electrons is the insulator's conduction edge less the channel's. By our own rule, the glass's valence edge passes over one filled level for every 20 anions, which in oxides usually puts it 0.2 to 0.7 eV under the highest, and with nitrogen can put it further. Its conduction edge passes over up to as many empty levels that are spread over fewer than ten atoms.", "run_times": ["r²SCAN and HSE06 on the channel in our DFT code, 2 runs (3 to 12 atoms): 24 to 45 s each on 16 vCPUs (AMD EPYC, Intel Xeon).", "melt, quench and vibrations of the glass with PET-MAD, 6 runs (125 atoms): 2,730 to 4,845 s each on 4 vCPUs (AMD EPYC).", "r²SCAN relaxation of the glass in our DFT code, 6 runs (125 atoms): 120 to 436 s each on 16 vCPUs (AMD EPYC, Intel Xeon).", "levels of the glass in our DFT code, once with HSE06 and twice with dielectric-dependent PBE0, 6 runs (125 atoms): 251 to 324 s each on 16 vCPUs (AMD EPYC, Intel Xeon).", "melt and quench of the film with PET-MAD, 16 runs (162 atoms): 988 to 3,281 s each on 4 vCPUs (AMD EPYC, Intel Xeon).", "relaxation of the sheet on the film with PET-MAD and D3, 16 runs (198 atoms): 589 to 755 s each on 4 vCPUs (AMD EPYC).", "r²SCAN+rVV10 relaxation of the stack in our DFT code, 16 runs (198 atoms): 75 to 157 s each on 16 vCPUs (AMD EPYC, Intel Xeon)."]}